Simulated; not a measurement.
{"formula": "Tl2Mn3Cl8", "space_group": "C2/m", "property": "electric field gradients and quadrupole couplings", "method": {"name": "r²SCAN+U+rVV10 (U = 1.7 eV on Mn)", "program": "dft", "known_error": "In our tests on 74 crystals, none a known magnet or with a U, 83 quadrupole couplings lay typically 10% from the measured ones, but small ones can be far off, and in four salts with nearly degenerate d orbitals Fe's Mössbauer splittings were mostly 1.6 to 3 times too large."}, "notes": ["The gradients are for atoms at rest. Vzz is the tensor's principal value of largest size. A coupling is the size of eQVzz/h, for the isotope's tabulated quadrupole moment Q (Stone, IAEA, INDC(NDS)-0833, 2021). A site's number counts its element's sites in the structure's order.", "Spin–orbit coupling is left out, which can move the gradients at and beside Tl. In our tests it moved some heavy elements' by next to nothing, and Bi's in Bi₂Se₃ by over half.", "We haven't compared a gradient at Tl with measurement, so the known error doesn't cover it.", "The gradients are those of the magnetic state, whose order, uneven filling of the orbitals or slight distortion can give a site a gradient or an asymmetry that the structure's symmetry forbids. Where it makes a site's atoms differ, the largest is given. An NQR line leaves out the hyperfine field of that order, which would split it.", "The remaining notes are on the crystal's structure and ground state.", "In our tests on five chlorides and bromides, the gap in r²SCAN with a U was up to 1.5 eV too narrow.", "With spin–orbit coupling a gap in r²SCAN+U+rVV10 is usually too narrow, so it needn't be nearer the real one than the gap without.", "r²SCAN+U+rVV10 can choose the wrong magnetic order, or give one to a crystal that really has none."], "structure": {"cell": {"a": 15.258, "b": 7.496, "c": 6.521, "beta": 107.13}, "sites": [["Tl", "4i", 0.2649, 0, 0.8342], ["Mn", "2a", 0, 0, 0], ["Mn", "4h", 0, 0.2605, 0.5], ["Cl", "4i", 0.0962, 0, 0.3976], ["Cl", "4i", 0.394, 0, 0.5497], ["Cl", "8j", 0.0938, 0.2355, 0.8888]], "relaxed_in": "r²SCAN+U+rVV10 (U = 1.7 eV on Mn)", "starting_structure": "a calculated one from the Alexandria database"}, "values": {"sites": {"Tl": {"Vzz_1e21_V_per_m2": -8.96, "asymmetry": 0.19}, "Mn1": {"Vzz_1e21_V_per_m2": 2.27, "asymmetry": 0.19, "isotope": "55Mn", "quadrupole_coupling_size_MHz": 18.1, "highest_NQR_line_MHz": 5.39}, "Mn2": {"Vzz_1e21_V_per_m2": -1.04, "asymmetry": 0.77, "isotope": "55Mn", "quadrupole_coupling_size_MHz": 8.26, "highest_NQR_line_MHz": 2.27}, "Cl1": {"Vzz_1e21_V_per_m2": -1.49, "asymmetry": 0.5, "Vzz_axis": "along a", "isotope": "35Cl", "quadrupole_coupling_size_MHz": 2.94, "highest_NQR_line_MHz": 1.53}, "Cl2": {"Vzz_1e21_V_per_m2": -7.44, "asymmetry": 0.05, "Vzz_axis": "at 88° to its shortest bond (to Mn)", "isotope": "35Cl", "quadrupole_coupling_size_MHz": 14.7, "highest_NQR_line_MHz": 7.35}, "Cl3": {"Vzz_1e21_V_per_m2": -6.15, "asymmetry": 0.15, "Vzz_axis": "at 87° to its shortest bond (to Mn)", "isotope": "35Cl", "quadrupole_coupling_size_MHz": 12.2, "highest_NQR_line_MHz": 6.1}}}, "ground_state": {"method": "r²SCAN+U+rVV10", "program": "dft", "energy_above_hull_meV_per_atom": 40, "magnetic_order": "antiferromagnetic"}, "notes_on_the_results": {"notes": ["By Löwdin's projections, Cl1's p orbital along the axis of Vzz holds 1.89 electrons, and the two across it 1.87 each on average; Cl2's p orbital along the axis of Vzz holds 1.94 electrons, and the two across it 1.84 each on average; Cl3's p orbital along the axis of Vzz holds 1.91 electrons, and the two across it 1.84 each on average. These counts move charge from anions to cations, so they compare only between sites with like neighbours, and to about 0.03 electron. In our tests an imbalance of under 0.2 electron followed the gradient poorly."]}, "run_times": {"this_property": ["r²SCAN+U+rVV10 single point with electric field gradients (26 atoms, 64 k-points, spin-polarised): 57 s on 16 vCPUs (Intel Xeon).", "r²SCAN+U+rVV10 single point (26 atoms, 64 k-points, spin-polarised): 2.1 min on 16 vCPUs (Intel Xeon).", "Together these used 49 vCPU-minutes."]}}